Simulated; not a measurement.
{"material": "Al₀.₅Ga₀.₅N/In₀.₃₁₂₅Al₀.₅Ga₀.₁₈₇₅N on GaN(0001)", "family": "junctions of wurtzite nitrides and oxides", "design": {"substrate": "GaN", "face": "0001", "first": "Al0.5Ga0.5N", "second": "In0.3125Al0.5Ga0.1875N"}, "junction": "Al₀.₅Ga₀.₅N/In₀.₃₁₂₅Al₀.₅Ga₀.₁₈₇₅N on GaN(0001)", "substrate": "GaN", "face": "0001", "method": "VASP 6.6.1, with our DFT code for larger cells. Each layer is strained to the substrate's lattice and relaxed in r²SCAN+rVV10. Its band edges are HSE06's, plus the shift that spin–orbit coupling gives the valence edge in r²SCAN. A superlattice of the two, relaxed in r²SCAN, lines them up. An alloy's conduction edge is the centre of its lowest unfolded valley. For the second layer, our DFT code then relaxed the small cell and several random ones of 256 atoms in r²SCAN+rVV10, under the same strain, and calculated their levels in HSE06. The random cells' mean edges take the place of the small cell's. They are lined up with that cell by the mean potential at their atoms. The two programs' energies are matched at the small cell's highest filled and lowest empty levels, and our DFT code's unfolded weights are scaled to match VASP's in the small cell. The superlattice, the spin–orbit shift and the structures that are shown are the small cell's.", "check_against_measurements": {"summary": "Against ten measured wurtzite junctions, all with GaN or ZnO as one side, changes in the barrier for holes were worse than predicting none. That comes from ScAlN on GaN, which missed a second-hand value (Jin et al., 2020, as quoted by Lonergan et al., 2026) by 0.79 eV. Our DFT code gives the same barrier within 0.01, and the cause is unchecked. Scandium was left out of these rules after that was seen. The other nine missed by 0.07 on average, where their measured barriers average only 0.11 and none is over 0.25, so they miss the bar too. Of four barriers for electrons, two came out at about half the measured value, and one at over twice it. Larger barriers are unchecked, and the gaps weren't scored.", "properties": {"barrier for electrons": {"bar": "missed, with only four measured junctions against the six needed, which were 0.18 eV off on barriers that average 0.33", "least_change_taken_as_resolved": "0.35 eV"}, "barrier for holes": {"bar": "missed, with an error in a change of 0.25 eV, or 0.09 without one junction with scandium, where predicting no change has 0.17 and the bar is half of that", "least_change_taken_as_resolved": "0.35 eV"}}, "failed": {"barrier for holes, counting one junction with scandium, which was then left out of the family": "an error in a change of 0.25 eV, against a bar of 0.09 and 0.17 for predicting no change"}}, "limits": "The atoms are at rest and the interfaces abrupt. Each layer is taken as coherent and uniform, whether or not it could be grown so. This method's gaps are mostly too small, by up to about 0.3 eV in cubic III–V compounds, 0.5 in cubic II–VI ones and 0.9 in ZnO, so it can close a narrow gap that is really open. On this polar face the layers' polarisation gives them fields. The barriers are the steps at the interfaces, without those. In the second layer, the small cell lines indium up in a chain, which tends to lift and split its top valence levels. That is why the edges are from larger cells. The splitting and the structures that are shown, the superlattice's too, have the chain, and aren't the random alloy's. The random cells' standard errors are only from the scatter between them, and their edges aren't known to have converged with their size. In the second layer, the highest level of some random cells is a tail state with little of Γ's weight, and their band itself lies lower. The alloy of the first layer has only its small cell. An alloy's small cell can split its top valence bands without any strain, which lifts its valence edge. The small cell also mixes the valleys, so the conduction edge can lie 0.3 eV or more above the cell's lowest level, and is then uncertain by about 0.1. The line-up is the mean over two cuts of the alloy's cell, of which the first is shown. The check against measurements was made without the larger cells, so it doesn't test that step.", "definition": "A barrier is the step in energy that a carrier meets in passing from the first layer into the second, as the mean of the superlattice's two interfaces. For electrons it is the second layer's conduction edge less the first's, and for holes the first layer's valence edge less the second's.", "barriers_eV": {"HSE06": {"electrons": -0.98, "holes": -0.27}, "HSE06 with spin–orbit coupling": {"electrons": -0.98, "holes": -0.272}}, "alignment_as_calculated": "of type I, with both carriers in the second layer, though its smaller barrier is near enough to zero for the method's error to change the type", "fields_along_0001_in_the_superlattices_layers_MV_per_cm": [3.1, -5.0], "first_layer": {"material": "Al0.5Ga0.5N", "cell": "one special quasirandom structure of 32 atoms", "unstrained_a_by_Vegards_law_A": 3.142, "mean_strain_in_plane_percent": 1.27, "strain_along_growth_axis_percent": -0.5, "mean_tensile_stress_in_plane_GPa": 6.0, "mean_bond_lengths_A": {"Al–N": 1.906, "Ga–N": 1.957}, "band_gap_eV": {"HSE06": 4.12, "HSE06 with spin–orbit coupling": 4.121}, "HSE06_valleys_above_conduction_edge_eV": {"Γ": [0.0], "U": [1.61, 1.62, 1.62], "K": [2.23], "M": [2.25, 2.27, 2.3]}, "r2SCAN_splitting_of_top_two_valence_bands_by_strain_and_the_cells_low_symmetry_eV": 0.084, "structure_before_relaxing": {"cell_A": [[6.364, 0.0, 0.0], [-3.182, 5.511, 0.0], [0.0, 0.0, 10.075]], "symbols": ["Al", "N", "Al", "N", "Ga", "N", "Ga", "N", "Al", "N", "Al", "N", "Ga", "N", "Ga", "N", "Al", "N", "Ga", "N", "Al", "N", "Ga", "N", "Ga", "N", "Al", "N", "Ga", "N", "Al", "N"], "positions_A": [[0.0, 1.837, 1.259], [0.0, 1.837, 3.149], [1.591, 0.919, 3.778], [1.591, 0.919, 0.63], [0.0, 1.837, 6.297], [0.0, 1.837, 8.186], [1.591, 0.919, 8.816], [1.591, 0.919, 5.667], [-1.591, 4.593, 1.259], [-1.591, 4.593, 3.149], [0.0, 3.674, 3.778], [0.0, 3.674, 0.63], [-1.591, 4.593, 6.297], [-1.591, 4.593, 8.186], [0.0, 3.674, 8.816], [0.0, 3.674, 5.667], [3.182, 1.837, 1.259], [3.182, 1.837, 3.149], [4.773, 0.919, 3.778], [4.773, 0.919, 0.63], [3.182, 1.837, 6.297], [3.182, 1.837, 8.186], [4.773, 0.919, 8.816], [4.773, 0.919, 5.667], [1.591, 4.593, 1.259], [1.591, 4.593, 3.149], [3.182, 3.674, 3.778], [3.182, 3.674, 0.63], [1.591, 4.593, 6.297], [1.591, 4.593, 8.186], [3.182, 3.674, 8.816], [3.182, 3.674, 5.667]]}, "structure_after_relaxing": {"cell_A": [[6.364, 0.0, 0.0], [-3.182, 5.511, 0.0], [0.0, 0.0, 10.101]], "symbols": ["Al", "N", "Al", "N", "Ga", "N", "Ga", "N", "Al", "N", "Al", "N", "Ga", "N", "Ga", "N", "Al", "N", "Ga", "N", "Al", "N", "Ga", "N", "Ga", "N", "Al", "N", "Ga", "N", "Al", "N"], "positions_A": [[0.003, 1.836, 1.266], [0.034, 1.854, 3.161], [1.595, 0.919, 3.743], [1.593, 0.917, 0.713], [0.009, 1.838, 6.275], [0.005, 1.837, 8.224], [1.597, 0.92, 8.846], [1.63, 0.937, 5.647], [-1.597, 4.591, 1.264], [-1.597, 4.592, 3.171], [-0.006, 3.673, 3.743], [-0.037, 3.654, 0.701], [-1.593, 4.594, 6.276], [-1.627, 4.577, 8.237], [-0.005, 3.676, 8.846], [-0.002, 3.676, 5.636], [3.18, 1.844, 1.257], [3.146, 1.862, 3.148], [4.768, 0.926, 3.761], [4.771, 0.96, 0.695], [3.174, 1.842, 6.285], [3.175, 1.879, 8.19], [4.765, 0.925, 8.831], [4.736, 0.938, 5.715], [1.6, 4.587, 1.256], [1.596, 4.553, 3.208], [3.188, 3.669, 3.759], [3.223, 3.651, 0.635], [1.595, 4.584, 6.285], [1.625, 4.571, 8.251], [3.185, 3.668, 8.833], [3.185, 3.631, 5.653]]}}, "second_layer": {"material": "In0.3125Al0.5Ga0.1875N", "cell": "one special quasirandom structure of 32 atoms, and 12 random cells of 256 for its edges", "unstrained_a_by_Vegards_law_A": 3.255, "mean_strain_in_plane_percent": -2.24, "strain_along_growth_axis_percent": 1.95, "mean_tensile_stress_in_plane_GPa": -8.1, "mean_bond_lengths_A": {"Al–N": 1.901, "Ga–N": 1.95, "In–N": 2.099}, "band_gap_eV": {"HSE06": 2.871, "HSE06 with spin–orbit coupling": 2.87}, "standard_errors_of_the_random_cells_mean_eV": {"valence_edge": 0.024, "conduction_edge": 0.014, "gap": 0.037}, "small_cells_HSE06_valleys_above_its_own_conduction_edge_eV": {"Γ": [0.0], "U": [2.1, 2.07, 2.09], "K": [2.74], "M": [3.08, 3.06, 3.01]}, "small_cells_r2SCAN_splitting_of_top_two_valence_bands_by_strain_and_its_low_symmetry_eV": 0.033, "small_cells_own_highest_level_above_the_valence_edge_eV": 0.245, "structure_before_relaxing": {"cell_A": [[6.364, 0.0, 0.0], [-3.182, 5.511, 0.0], [0.0, 0.0, 10.628]], "symbols": ["Al", "N", "Al", "N", "Ga", "N", "In", "N", "Al", "N", "Al", "N", "In", "N", "Ga", "N", "Al", "N", "Ga", "N", "Al", "N", "In", "N", "Al", "N", "In", "N", "Al", "N", "In", "N"], "positions_A": [[0.0, 1.837, 1.328], [0.0, 1.837, 3.321], [1.591, 0.919, 3.985], [1.591, 0.919, 0.664], [0.0, 1.837, 6.642], [0.0, 1.837, 8.635], [1.591, 0.919, 9.299], [1.591, 0.919, 5.978], [-1.591, 4.593, 1.328], [-1.591, 4.593, 3.321], [0.0, 3.674, 3.985], [0.0, 3.674, 0.664], [-1.591, 4.593, 6.642], [-1.591, 4.593, 8.635], [0.0, 3.674, 9.299], [0.0, 3.674, 5.978], [3.182, 1.837, 1.328], [3.182, 1.837, 3.321], [4.773, 0.919, 3.985], [4.773, 0.919, 0.664], [3.182, 1.837, 6.642], [3.182, 1.837, 8.635], [4.773, 0.919, 9.299], [4.773, 0.919, 5.978], [1.591, 4.593, 1.328], [1.591, 4.593, 3.321], [3.182, 3.674, 3.985], [3.182, 3.674, 0.664], [1.591, 4.593, 6.642], [1.591, 4.593, 8.635], [3.182, 3.674, 9.299], [3.182, 3.674, 5.978]]}, "structure_after_relaxing": {"cell_A": [[6.364, 0.0, 0.0], [-3.182, 5.511, 0.0], [0.0, 0.0, 10.688]], "symbols": ["Al", "N", "Al", "N", "Ga", "N", "In", "N", "Al", "N", "Al", "N", "In", "N", "Ga", "N", "Al", "N", "Ga", "N", "Al", "N", "In", "N", "Al", "N", "In", "N", "Al", "N", "In", "N"], "positions_A": [[0.003, 1.848, 1.438], [0.029, 1.861, 3.341], [1.605, 0.925, 3.944], [1.594, 0.929, 0.907], [0.019, 1.864, 6.555], [-0.005, 1.953, 8.515], [1.57, 0.961, 9.46], [1.624, 1.035, 5.836], [-1.552, 4.59, 1.41], [-1.455, 4.658, 3.3], [0.017, 3.681, 3.954], [0.02, 3.657, 0.73], [-1.545, 4.612, 6.686], [-1.518, 4.536, 8.785], [0.014, 3.655, 9.392], [0.127, 3.657, 5.83], [3.196, 1.815, 1.453], [3.168, 1.714, 3.304], [4.772, 0.907, 4.001], [4.786, 0.924, 0.851], [3.165, 1.828, 6.581], [3.155, 1.809, 8.43], [4.764, 0.92, 9.371], [4.746, 0.893, 5.988], [1.573, 4.598, 1.402], [1.463, 4.633, 3.259], [3.177, 3.685, 4.003], [3.185, 3.665, 0.921], [1.562, 4.578, 6.621], [1.466, 4.535, 8.511], [3.119, 3.633, 9.432], [3.068, 3.623, 6.109]]}}, "superlattice_before_relaxing": {"cell_A": [[6.364, 0.0, 0.0], [-3.182, 5.511, 0.0], [0.0, 0.0, 31.183]], "symbols": ["Al", "N", "Al", "N", "Ga", "N", "Ga", "N", "Al", "N", "Al", "N", "Ga", "N", "Ga", "N", "Al", "N", "Ga", "N", "Al", "N", "Ga", "N", "Ga", "N", "Al", "N", "Ga", "N", "Al", "N", "Al", "N", "Al", "N", "Al", "N", "Al", "N", "Al", "N", "Ga", "N", "Ga", "N", "Al", "N", "Al", "N", "Al", "N", "Ga", "N", "In", "N", "Al", "N", "Al", "N", "In", "N", "Ga", "N", "Al", "N", "Ga", "N", "Al", "N", "In", "N", "Al", "N", "In", "N", "Al", "N", "In", "N", "Al", "N", "Al", "N", "Al", "N", "Al", "N", "Al", "N", "Ga", "N", "Al", "N", "In", "N"], "positions_A": [[0.003, 1.836, 1.266], [0.034, 1.854, 3.161], [1.595, 0.919, 3.743], [1.593, 0.917, 0.713], [0.009, 1.838, 6.275], [0.005, 1.837, 8.224], [1.597, 0.92, 8.846], [1.63, 0.937, 5.647], [-1.597, 4.591, 1.264], [-1.597, 4.592, 3.171], [-0.006, 3.673, 3.743], [-0.037, 3.654, 0.701], [-1.593, 4.594, 6.276], [-1.627, 4.577, 8.237], [-0.005, 3.676, 8.846], [-0.002, 3.676, 5.636], [3.18, 1.844, 1.257], [3.146, 1.862, 3.148], [4.768, 0.926, 3.761], [4.771, 0.96, 0.695], [3.174, 1.842, 6.285], [3.175, 1.879, 8.19], [4.765, 0.925, 8.831], [4.736, 0.938, 5.715], [1.6, 4.587, 1.256], [1.596, 4.553, 3.208], [3.188, 3.669, 3.759], [3.223, 3.651, 0.635], [1.595, 4.584, 6.285], [1.625, 4.571, 8.251], [3.185, 3.668, 8.833], [3.185, 3.631, 5.653], [0.003, 1.836, 11.366], [0.034, 1.854, 13.262], [1.595, 0.919, 13.844], [1.593, 0.917, 10.814], [-1.597, 4.591, 11.365], [-1.597, 4.592, 13.272], [-0.006, 3.673, 13.844], [-0.037, 3.654, 10.802], [3.18, 1.844, 11.358], [3.146, 1.862, 13.249], [4.768, 0.926, 13.862], [4.771, 0.96, 10.796], [1.6, 4.587, 11.357], [1.596, 4.553, 13.309], [3.188, 3.669, 13.86], [3.223, 3.651, 10.735], [0.003, 1.848, 16.589], [0.029, 1.861, 18.492], [1.605, 0.925, 19.095], [1.594, 0.929, 16.058], [0.019, 1.864, 21.706], [-0.005, 1.953, 23.666], [1.57, 0.961, 24.611], [1.624, 1.035, 20.987], [-1.552, 4.59, 16.561], [-1.455, 4.658, 18.452], [0.017, 3.681, 19.105], [0.02, 3.657, 15.881], [-1.545, 4.612, 21.838], [-1.518, 4.536, 23.937], [0.014, 3.655, 24.543], [0.127, 3.657, 20.981], [3.196, 1.815, 16.605], [3.168, 1.714, 18.455], [4.772, 0.907, 19.153], [4.786, 0.924, 16.002], [3.165, 1.828, 21.732], [3.155, 1.809, 23.581], [4.764, 0.92, 24.522], [4.746, 0.893, 21.139], [1.573, 4.598, 16.554], [1.463, 4.633, 18.41], [3.177, 3.685, 19.155], [3.185, 3.665, 16.073], [1.562, 4.578, 21.772], [1.466, 4.535, 23.663], [3.119, 3.633, 24.583], [3.068, 3.623, 21.26], [0.003, 1.848, 27.277], [0.029, 1.861, 29.18], [1.605, 0.925, 29.784], [1.594, 0.929, 26.746], [-1.552, 4.59, 27.249], [-1.455, 4.658, 29.14], [0.017, 3.681, 29.793], [0.02, 3.657, 26.569], [3.196, 1.815, 27.293], [3.168, 1.714, 29.143], [4.772, 0.907, 29.841], [4.786, 0.924, 26.69], [1.573, 4.598, 27.242], [1.463, 4.633, 29.098], [3.177, 3.685, 29.843], [3.185, 3.665, 26.761]]}, "superlattice_after_relaxing": {"cell_A": [[6.364, 0.0, 0.0], [-3.182, 5.511, 0.0], [0.0, 0.0, 31.183]], "symbols": ["Al", "N", "Al", "N", "Ga", "N", "Ga", "N", "Al", "N", "Al", "N", "Ga", "N", "Ga", "N", "Al", "N", "Ga", "N", "Al", "N", "Ga", "N", "Ga", "N", "Al", "N", "Ga", "N", "Al", "N", "Al", "N", "Al", "N", "Al", "N", "Al", "N", "Al", "N", "Ga", "N", "Ga", "N", "Al", "N", "Al", "N", "Al", "N", "Ga", "N", "In", "N", "Al", "N", "Al", "N", "In", "N", "Ga", "N", "Al", "N", "Ga", "N", "Al", "N", "In", "N", "Al", "N", "In", "N", "Al", "N", "In", "N", "Al", "N", "Al", "N", "Al", "N", "Al", "N", "Al", "N", "Ga", "N", "Al", "N", "In", "N"], "positions_A": [[0.01, 1.829, 1.204], [0.043, 1.849, 3.123], [1.597, 0.911, 3.763], [1.591, 0.901, 0.581], [0.013, 1.832, 6.324], [0.009, 1.836, 8.277], [1.605, 0.919, 8.912], [1.631, 0.933, 5.669], [-1.575, 4.594, 1.255], [-1.575, 4.592, 3.166], [-0.002, 3.662, 3.765], [-0.042, 3.646, 0.57], [-1.593, 4.586, 6.312], [-1.623, 4.575, 8.281], [0.0, 3.677, 8.912], [0.002, 3.665, 5.66], [3.172, 1.809, 1.248], [3.147, 1.833, 3.143], [4.776, 0.919, 3.775], [4.772, 0.946, 0.632], [3.179, 1.84, 6.318], [3.182, 1.88, 8.232], [4.769, 0.924, 8.902], [4.743, 0.935, 5.734], [1.57, 4.584, 1.26], [1.585, 4.548, 3.21], [3.193, 3.657, 3.741], [3.219, 3.645, 0.785], [1.602, 4.577, 6.319], [1.631, 4.57, 8.295], [3.191, 3.667, 8.9], [3.19, 3.625, 5.653], [0.01, 1.842, 11.456], [0.044, 1.866, 13.351], [1.594, 0.927, 13.966], [1.601, 0.92, 10.889], [-1.592, 4.593, 11.462], [-1.59, 4.598, 13.375], [-0.002, 3.675, 13.974], [-0.032, 3.66, 10.874], [3.185, 1.849, 11.46], [3.152, 1.872, 13.363], [4.786, 0.937, 13.978], [4.776, 0.963, 10.875], [1.606, 4.588, 11.458], [1.602, 4.557, 13.418], [3.197, 3.68, 14.0], [3.228, 3.653, 10.81], [0.01, 1.85, 16.497], [0.033, 1.865, 18.419], [1.602, 0.938, 19.029], [1.589, 0.93, 15.869], [0.014, 1.871, 21.642], [-0.009, 1.953, 23.632], [1.569, 0.965, 24.58], [1.626, 1.045, 20.938], [-1.566, 4.615, 16.485], [-1.468, 4.677, 18.387], [0.015, 3.694, 19.017], [-0.001, 3.675, 15.873], [-1.546, 4.619, 21.783], [-1.519, 4.539, 23.903], [0.013, 3.656, 24.504], [0.123, 3.665, 20.919], [3.183, 1.83, 16.474], [3.154, 1.726, 18.351], [4.763, 0.92, 19.061], [4.786, 0.937, 15.927], [3.164, 1.837, 21.687], [3.158, 1.813, 23.553], [4.763, 0.922, 24.502], [4.739, 0.902, 21.079], [1.579, 4.609, 16.462], [1.471, 4.642, 18.336], [3.174, 3.687, 19.089], [3.194, 3.685, 15.913], [1.558, 4.587, 21.713], [1.466, 4.541, 23.627], [3.117, 3.639, 24.554], [3.066, 3.629, 21.212], [0.003, 1.843, 27.277], [0.036, 1.855, 29.206], [1.6, 0.895, 29.819], [1.586, 0.923, 26.734], [-1.558, 4.585, 27.235], [-1.456, 4.65, 29.135], [-0.009, 3.674, 29.829], [0.015, 3.651, 26.566], [3.182, 1.807, 27.291], [3.149, 1.699, 29.159], [4.767, 0.905, 29.833], [4.779, 0.917, 26.702], [1.562, 4.587, 27.249], [1.451, 4.614, 29.135], [3.186, 3.675, 29.841], [3.176, 3.658, 26.761]]}, "run_times": ["r²SCAN+rVV10 relaxation of the 32-atom cell in our DFT code (32 atoms): 72 s on 16 vCPUs (Intel Xeon).", "HSE06 levels of the 32-atom cell in our DFT code (32 atoms): 47 s on 16 vCPUs (Intel Xeon).", "r²SCAN+rVV10 relaxation of a random cell of 256 atoms in our DFT code, 12 runs (256 atoms): 163 to 408 s each on 32 vCPUs (AMD EPYC, Intel Xeon).", "HSE06 levels of a random cell of 256 atoms in our DFT code, 6 runs (256 atoms): 115 to 274 s each on 32 vCPUs (AMD EPYC, Intel Xeon).", "HSE06 levels of a random cell of 256 atoms in our DFT code, 6 runs (256 atoms): 16 to 19 s each on one H100."]}